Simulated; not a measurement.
{"formula": "RbFeP3O9", "space_group": "P1", "property": "effective masses", "method": {"name": "r²SCAN+U without spin–orbit coupling or phonons, as the bare bands' conductivity masses, averaged over each edge's carriers at 300 K", "program": "The DFT code and BoltzTraP2 26.3.1"}, "notes": ["A carrier's mass is the harmonic mean over directions.", "The distance to the next band is the least at one k-point, among the states within 0.1 eV of the edge.", "The moments are held in their order, which a real crystal may have lost at 300 K. Another order, even of nearly the same energy, can halve or double a heavy mass.", "Values are capped at 50 mₑ. A heavier mass is only rough, and the interpolation's noise can make it far too light.", "These masses can depend strongly on the U, and with the same U two codes differed by a quarter in one of our tests. Real carriers in such a crystal may hop as small polarons, which are left out.", "The remaining notes are on the crystal's structure and ground state.", "In our tests on oxides, the gap in r²SCAN with a U missed measured ones by 0.5 eV on average, and was about as often too wide as too narrow.", "r²SCAN+U can choose the wrong magnetic order, or give one to a crystal that really has none.", "With a U, an order of the d orbitals can distort a crystal far more than it really does."], "caution": "Some of these results are doubtful; see the notes after them.", "values": {"electron_mass_mₑ": "over 50", "electron_masses_by_direction_mₑ": {"at 10° from [11−1]": 28, "at 18° from the normal to the ab plane": "over 50", "at 3° from [1−10]": "over 50"}, "electron_density_of_states_mass_mₑ": 9.4, "effective_density_of_conduction_states_at_300_K_per_cm3": 7.3e+20, "distance_to_the_next_conduction_band_of_its_spin_eV": 0.1, "hole_mass_mₑ": "over 50", "hole_masses_by_direction_mₑ": {"at 18° from c": "over 50", "at 23° from [1−1−1]": "over 50", "at 15° from the normal to the bc plane": "over 50"}, "hole_density_of_states_mass_mₑ": 27, "effective_density_of_valence_states_at_300_K_per_cm3": 3.4e+21, "distance_to_the_next_valence_band_of_its_spin_eV": 1.65}, "structure": {"cell": {"a": 6.458, "b": 6.468, "c": 6.502, "alpha": 107.32, "beta": 107.39, "gamma": 107.46}, "sites": [["Rb", "1a", 0, 0, 0], ["Fe", "1a", 0.5057, 0.5053, 0.5075], ["P", "1a", 0.3997, 0.9854, 0.5443], ["P", "1a", 0.5429, 0.4014, 0.9858], ["P", "1a", 0.9835, 0.5427, 0.4009], ["O", "1a", 0.1251, 0.7904, 0.3913], ["O", "1a", 0.1435, 0.4212, 0.4433], ["O", "1a", 0.3889, 0.1283, 0.7889], ["O", "1a", 0.4166, 0.4402, 0.1404], ["O", "1a", 0.4416, 0.1421, 0.4199], ["O", "1a", 0.5599, 0.8663, 0.5986], ["O", "1a", 0.6025, 0.5646, 0.8716], ["O", "1a", 0.7884, 0.3878, 0.1292], ["O", "1a", 0.865, 0.5948, 0.5616]], "relaxed_in": "r²SCAN+U (U = 2.5 eV on Fe)", "starting_structure": "a guess, made by putting other elements into another crystal's structure, and relaxing or resizing it with learned potentials"}, "ground_state": {"method": "r²SCAN+U", "program": "dft", "energy_above_hull_meV_per_atom": 0, "magnetic_order": "antiferromagnetic"}, "notes_on_the_results": {"notes": ["Electrons: 28.4 mₑ at 10° from [11−1], 56 at 18° from the normal to the ab plane and 190 at 3° from [1−10], with a harmonic mean of 51. Their density-of-states mass, with all bands and valleys, is 9.43 mₑ. At the edge's own wavevector, the next band of its spin lies 0.10 eV higher. Among the states within 0.1 eV of the edge, that vertical distance is no smaller.", "Holes: 550 mₑ at 18° from c, 700 at 23° from [1−1−1] and 1700 at 15° from the normal to the bc plane, with a harmonic mean of 790. Their density-of-states mass, with all bands and valleys, is 26.6 mₑ. At the edge's own wavevector, the next band of its spin lies 1.76 eV lower. Among the states within 0.1 eV of the edge, that vertical distance falls to about 1.65 eV.", "The magnetic cell is twice as large as the crystal's primitive cell. That folds the bands, so the next band can be the same one, brought from another wavevector.", "The remaining notes are on the crystal's structure and ground state.", "The crystal's structure is within 0.1 Å of space group R3.", "The crystal's relaxation began in space group R3 with 14 atoms in the primitive cell, and didn't keep that symmetry."], "on_the_method": {"known_error": "We have no test on magnets or on bands as narrow as its electrons' and holes', whose masses depend strongly on the functional and the U, and whose real carriers often hop as small polarons."}}, "run_times": {"this_property": ["r²SCAN+U single point with band energies, 5 runs (28 atoms, 108 k-points, spin-polarised): from 61 s (bands at 62 k-points) to 4.1 min (bands at 320 k-points) on 16 vCPUs, summing to 13 min.", "BoltzTraP2, band interpolation and Boltzmann transport (28 atoms, 8 bands, 398 irreducible k-points): 5 s on 4 vCPUs (AMD EPYC).", "Together these used 3.5 vCPU-hours."]}}